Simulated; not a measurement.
{"formula": "CsK2GaBr4", "space_group": "Cmcm", "property": "refractive index and optical absorption", "method": {"name": "r²SCAN+rVV10 by independent particles, moved to HSE06's gap, without excitons, local fields, phonons or spin–orbit coupling", "program": "dft", "known_error": "In our tests on 54 crystals with direct gaps over 1.2 eV, it missed the refractive index measured below the gap by 3% on average, while Abbe numbers were about a quarter too high, and absorption near the edge was often only half the measured."}, "notes": ["The onsets share the error of HSE06's gap. In our tests on 31 oxides and halides of Zn, Cd, Ga, In, Ge, Sn or Sb, HSE06's gap was nearly always narrower than the measured one, by 0.55 eV on average.", "Coordinates of k are in the reciprocal axes of the conventional cell.", "The remaining notes are on the crystal's structure and ground state.", "The gap of a halide in r²SCAN+rVV10 is typically 25 to 35% too narrow, by our tests."], "structure": {"cell": {"a": 5.097, "b": 15.858, "c": 14.813}, "sites": [["Cs", "4c", 0, 0.1325, 0.25], ["K", "8f", 0, 0.3782, 0.0505], ["Ga", "4c", 0, 0.8773, 0.25], ["Br", "4a", 0, 0, 0], ["Br", "4c", 0, 0.4747, 0.25], ["Br", "8f", 0, 0.2506, 0.6165]], "relaxed_in": "r²SCAN+rVV10", "starting_structure": "a calculated one from the Alexandria database"}, "values": {"refractive_index_at_long_wavelengths": 1.78, "electronic_permittivity": 3.17, "refractive_index_at_589_nm": 1.84, "refractive_index_at_589_nm_by_polarisation": {"along a": 1.86, "along b": 1.84, "along c": 1.81}, "birefringence_at_long_wavelengths": 0.039, "birefringence_at_589_nm": 0.051, "abbe_number": 17, "onset_of_direct_absorption_at_1_per_μm_eV": 3.73, "onset_above_band_gap_eV": 0.04, "onset_of_direct_absorption_at_10_per_μm_eV": 3.78, "direct_absorption_at_589_nm_per_μm": 0, "efficiency_of_an_ideal_solar_cell_0.5_μm_thick_by_direct_absorption_percent": 0.5}, "ground_state": {"method": "r²SCAN+rVV10", "program": "dft", "energy_above_hull_meV_per_atom": 129, "magnetic_order": "none"}, "notes_on_the_results": {"notes": ["Every transition is moved up by 0.53 eV, which makes the least direct gap 3.73 eV, as in HSE06. The band gap in HSE06 is 3.69 eV, and without phonons nothing is absorbed between the two.", "The transition across r²SCAN+rVV10's least direct gap, at the zone-boundary point k = (0.5, 0.5, 0), is weak: its Kane energy 2|p|²/m is 0.42 eV, as a mean over polarisations (0.00 along a, 0.00 along b and 1.3 along c). That is summed over the 2 transitions within about 0.03 eV of the lowest. The first transition at that point whose mean Kane energy is 1 eV or more lies 0.07 eV higher. But absorption is strong just above that gap, so the transition across the least direct gap doesn't describe the edge.", "Some polarisation reaches 1 per μm at 3.73 eV, and at 4.09 eV all of them do, a spread of 0.36 eV. By axis, it is first reached at 3.73 eV along a, 4.09 eV along b and 3.73 eV along c.", "Up to 11 eV, the mean ε₂, smoothed by 0.1 eV, has 5 peaks, of which the lowest in energy and the most prominent are 1.3 at 3.9 eV, 4.0 at 7.0 eV, 2.9 at 8.1 eV and 3.1 at 9.6 eV."]}, "run_times": {"this_property": ["HSE06 single point with band energies (16 atoms, 12 k-points, bands at 3 k-points): 12 s on 16 vCPUs (AMD EPYC).", "r²SCAN+rVV10 single point with independent-particle optics (16 atoms, 40 k-points, 20-point k-mesh for the optics, 169 bands, k·p interpolation between the k-points): 58 s on 4 vCPUs (AMD EPYC).", "r²SCAN+rVV10 single point with independent-particle optics (16 atoms, 40 k-points, 1 k-point for the optics, 40 empty bands): 37 s on 4 vCPUs (AMD EPYC).", "Together these used 9.5 vCPU-minutes."]}}